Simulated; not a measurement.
{"formula": "ScAl2", "space_group": "P6_3/mmc", "property": "relaxed structure and formation energy", "method": {"name": "r²SCAN", "program": "dft", "known_error": "On alloys and other crystals with few anions or none in our tests, it missed measured formation enthalpies by 0.05 eV per atom and volumes by 1.5% on average. Its competing phases and elements may have used any of our builds. Put on one zero, their energies agreed within 0.13 meV per atom in nine of ten, but about one magnetic run in fifty ended in another state."}, "notes": ["A learned potential took the relaxation's first steps, and DFT finished it. No distortion of lower symmetry was looked for, except any that an order of spins or orbitals brings, so the crystal may be unstable against one.", "The hull is built from a list of measured and predicted phases of these elements, in the same method. Most of those were relaxed by a learned potential and then loosely by DFT, which in a few left the potential's cell as it was.", "In our tests the cohesive energies of 22 transition metals missed by 0.4 eV per atom on average, and a compound carries its elements' errors in proportion.", "The states at the Fermi level are averaged over about 0.1 eV.", "A label such as Al1 counts that element's sites, in the structure's order.", "The formation energy is relative to hcp Sc (ferromagnetic in r²SCAN, unlike the real metal; the moments lower that metal by about 40 meV per Sc atom) and fcc Al."], "values": {"formation_energy_eV_per_atom": -0.524, "energy_above_hull_meV_per_atom": 6, "cohesive_energy_eV_per_atom": 4.26, "band_gap_eV": 0.0, "states_at_fermi_level_per_eV_per_atom": 0.56, "unenhanced_sommerfeld_coefficient_mJ_per_K2_per_mol_of_atoms": 1.32, "density_g_per_cm3": 3.05, "volume_Å3_per_atom": 17.97, "magnetic_order": "none", "dimensions_of_bonding": 3, "is_polar": false, "nearest_neighbours_Å": {"Al–Al": 2.6, "Sc–Al": 3.11}, "neighbours": {"Sc": "12 Al (6 at 3.11, 3 at 3.13 and 3 at 3.16 Å) and 4 Sc (1 at 3.20 and 3 at 3.30 Å)", "Al1": "6 Al at 2.70 Å and 6 Sc at 3.13 Å [icosahedron]", "Al2": "6 Al (2 at 2.60, 2 at 2.70 and 2 at 2.73 Å) and 6 Sc (4 at 3.11 and 2 at 3.16 Å) [icosahedron]"}, "lowest_mixture_of_other_formulas": [{"formula": "ScAl3", "space_group": "Pm-3m", "share_of_atoms": 0.667, "formation_energy_eV_per_atom": -0.481, "structure_is_from": "the Materials Project"}, {"formula": "ScAl", "space_group": "Pbam", "share_of_atoms": 0.333, "formation_energy_eV_per_atom": -0.479, "structure_is_from": "OQMD"}], "energy_above_that_mixture_meV_per_atom": -44}, "measured": ["Measured on Al2Sc (C15 (Cu2Mg type), Fd-3m): band gap 0 eV (a metal, no gap).", "Measured on ScAl2 (Fd-3m): density 3.017 g/cm³ (X-ray density).", "Measured on ScAl2 (Fd-3m): formation enthalpy -141.6 kJ/mol (reaction calorimetry)."], "structure": {"cell": {"a": 5.33, "c": 8.764}, "sites": [["Sc", "4f", "1/3", "2/3", 0.0673], ["Al", "2a", 0, 0, 0], ["Al", "6h", 0.8293, 0.6586, 0.25]], "relaxed_in": "r²SCAN", "before_relaxation": {"source": "a calculated one from the Open Quantum Materials Database", "space_group": "P6_3/mmc", "cell": {"a": 5.338, "c": 8.816}, "sites": [["Sc", "4f", "1/3", "2/3", 0.0678], ["Al", "2a", 0, 0, 0], ["Al", "6h", 0.8293, 0.6586, 0.25]]}}, "notes_on_the_results": {"notes": ["The crystal lies 6 meV per atom above another structure of this formula, one from the Materials Project in space group Fd-3m. That structure has a formation energy of −0.530 eV per atom and 18.0 Å³ per atom, and is listed with 6 atoms in its primitive cell. On its own mesh of k-points, that structure's gap is zero in r²SCAN. The Materials Project or the COD lists a sample in that space group.", "No lower state came from starting with parallel or opposed spins."]}, "run_times": {"relaxation_and_ground_state": ["The learned potential PET-MAD, first guess at the structure, which DFT may not use (12 atoms): 14 s on 4 vCPUs (AMD EPYC).", "r²SCAN single point, 10 runs (12 atoms): from 7 s (192 k-points, light settings) to 17 s (196 k-points, spin-polarised, light settings) on 4 vCPUs (AMD EPYC), summing to 2.0 min.", "r²SCAN single point, 2 runs (24 atoms, 96 k-points, spin-polarised, light settings): 11 to 12 s each on 16 vCPUs (AMD EPYC).", "r²SCAN relaxation, 2 runs (12 atoms): 6 s (600 k-points, 4 steps) and 8 s (245 k-points, 5 steps) on 16 vCPUs (AMD EPYC).", "r²SCAN single point with band energies (12 atoms, 320 k-points, bands at 112 k-points): 8 s on 16 vCPUs (AMD EPYC).", "Together these used 21 vCPU-minutes."]}}